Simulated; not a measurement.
{"formula": "K2ZnPb", "space_group": "Cmcm", "property": "relaxed structure and formation energy", "method": {"name": "r²SCAN", "program": "our DFT code", "known_error": "On alloys and other crystals with few anions or none in our tests, it missed measured formation enthalpies by 0.05 eV per atom and volumes by 1.5% on average. Its competing phases and elements may have used any of our builds. Put on one zero, their energies agreed within 0.13 meV per atom in nine of ten, but about one magnetic run in fifty ended in another state."}, "notes": ["A learned potential took the relaxation's first steps, and DFT finished it. No distortion of lower symmetry was looked for, except any that an order of spins or orbitals brings, so the crystal may be unstable against one.", "The values with spin–orbit coupling rest on a further run, with no atom moved. All the others leave it out. In our tests on six compounds, our DFT code and VASP differed by 0.01 eV per atom on average in the coupling's effect on the formation energy.", "The hull is built from a list of measured and predicted phases of these elements, in the same method. Most of those were relaxed by a learned potential and then loosely by DFT, which in a few left the potential's cell as it was.", "Without spin–orbit coupling, which lowers free atoms of Tl, Pb, Bi and Po, the cohesive energy is too high.", "The formation energy is relative to bcc K, hcp Zn and fcc Pb.", "Our list of phases has no other structure of this formula, so none was compared.", "Without spin–orbit coupling, the gap in r²SCAN of a compound of Pb, Bi or Po can be far wider than the real one, as it is in PbTe and Bi₂Te₃."], "caution": "Some of these results are doubtful; see the notes after them.", "values": {"formation_energy_eV_per_atom": -0.218, "energy_above_hull_meV_per_atom": 2, "cohesive_energy_eV_per_atom": 1.72, "band_gap_eV": 0.37, "gap_is_direct": false, "least_direct_gap_eV": 0.65, "density_g_per_cm3": 4.0, "volume_Å3_per_atom": 36.39, "magnetic_order": "none", "formation_energy_with_spin_orbit_eV_per_atom": -0.23, "band_gap_with_spin_orbit_eV": 0.46, "least_direct_gap_with_spin_orbit_eV": 0.73, "dimensions_of_bonding": 3, "is_polar": false, "nearest_neighbours_Å": {"Zn–Pb": 2.66, "K–Pb": 3.72}, "neighbours": {"K": "4 Pb (1 at 3.72, 1 at 3.76 and 2 at 3.79 Å), 7 K at 3.74 to 4.48 Å and 4 Zn (2 at 3.79 and 2 at 4.15 Å)", "Zn": "2 Pb at 2.66 Å (180° apart), 2 Zn at 3.21 Å and 4 K at 3.79 Å", "Pb": "2 Zn at 2.66 Å (74° apart) and 8 K (2 at 3.72, 2 at 3.76 and 4 at 3.79 Å)"}, "lowest_mixture_of_other_formulas": [{"formula": "K6ZnPb2", "space_group": "C2/m", "share_of_atoms": 0.529, "formation_energy_eV_per_atom": -0.19, "structure_is_by_analogy": true}, {"formula": "KPb", "space_group": "I4_1/acd", "share_of_atoms": 0.265, "formation_energy_eV_per_atom": -0.368, "structure_is_from": "the Materials Project"}, {"formula": "KZn13", "space_group": "Fm-3c", "share_of_atoms": 0.206, "formation_energy_eV_per_atom": -0.105, "structure_is_from": "the Materials Project"}], "energy_above_that_mixture_meV_per_atom": 2}, "structure": {"cell": {"a": 10.975, "b": 8.26, "c": 6.423}, "sites": [["K", "8g", 0.1704, 0.3488, 0.25], ["Zn", "4a", 0, 0, 0], ["Pb", "4c", 0, 0.7436, 0.25]], "relaxed_in": "r²SCAN", "before_relaxation": {"source": "a calculated one, made by putting other elements into a structure from the Materials Project or the Crystallography Open Database and relaxing it with the learned potential PET-OMat", "space_group": "Cmcm", "cell": {"a": 11.134, "b": 8.404, "c": 6.465}, "sites": [["K", "8g", 0.1737, 0.3473, 0.25], ["Zn", "4a", 0, 0, 0], ["Pb", "4c", 0, 0.7397, 0.25]]}}, "notes_on_the_results": {"notes": ["With a gap as narrow as this crystal's, r²SCAN can put the wrong valley lowest, as it does in Ge.", "The relaxed crystal is itself among the listed phases, one built by analogy.", "No moments survive from a start with parallel spins.", "The band gap is indirect, from the zone-boundary point k = (1, 0, 0) to a point near k = (0, 0.08, 0). The least direct gap lies at a point near k = (1, 0.13, 0). Here k is in the reciprocal axes of the conventional cell.", "Spin–orbit coupling changes the gap by at most a third, and on average narrows the direct gaps by under a third of the least one, so the bands are taken not to be inverted by it."]}, "run_times": {"relaxation_and_ground_state": ["Our DFT code, r²SCAN single point, 5 runs (8 atoms): from 4 s (36 k-points) to 10 s (192 k-points) on 4 vCPUs, summing to 36 s.", "Our DFT code, r²SCAN relaxation (8 atoms, 72 k-points, 5 steps): 10 s on 4 vCPUs (AMD EPYC).", "Our DFT code, r²SCAN relaxation (8 atoms, 144 k-points, 5 steps): 6 s on 16 vCPUs (AMD EPYC).", "Our DFT code, r²SCAN single point with band energies (8 atoms, 105 k-points, bands at 96 k-points): 6 s on 16 vCPUs (AMD EPYC).", "Our DFT code, r²SCAN single point with band energies, 2 runs (8 atoms, 105 k-points): 5 s (bands at 7 k-points) and 7 s (bands at 15 k-points) on 4 vCPUs (AMD EPYC).", "Our DFT code, r²SCAN+SOC single point with band energies, 2 runs (8 atoms, 36 k-points): 8 s (with a search for the band edges over many further k-points) and 9 s (bands at 13 k-points) on 16 vCPUs (Intel Xeon).", "Together these used 12 vCPU-minutes."]}}